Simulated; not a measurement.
{"material": "amorphous Sn₇₇Zn₂₃ oxide", "nominal_atomic_percent": {"O": 63.9, "Sn": 27.8, "Zn": 8.3}, "how_its_cells_were_made": "The learned potential PET-MAD-S 1.6 cooled 6 melts of about 101 atoms (starting temperature 3400 to 3600 K) at 74 to 220 K/ps, with its pressure corrected to DFT's, to 45% of their starting temperature, and then to 300 K in a few ps. VASP, in r²SCAN+rVV10 without spin, then relaxed each glass's atoms and volume at 0 K. Springs kept the hot anions from pairing. So fast a quench leaves more disorder than a real glass has, and the composition may really crystallise or unmix.", "cell": "Number 2 of 6. One cell's values scatter about the glass's.", "atoms_in_the_cell": {"O": 65, "Sn": 28, "Zn": 9}, "structure": {"method": "A learned potential's quench, last relaxed in r²SCAN+rVV10 by our DFT code.", "cubic_cell_side_angstrom": 10.776, "positions_angstrom": {"O": [[7.77, 2.05, 5.75], [4.23, 2.55, 4.23], [8.5, 3.79, 2.62], [5.45, 8.15, 1.91], [9.23, 3.76, 8.1], [2.71, 9.74, 5.94], [3.51, 5.07, 5.41], [1.76, 4.01, 3.55], [3.36, 7.54, 7.96], [5.07, 0.93, 9.68], [1.79, 1.06, 3.92], [7.37, 5.17, 9.54], [0.34, 5.28, 1.47], [10.55, 2.68, 1.44], [9.69, 7.65, 2.61], [4.2, 0.89, 1.37], [6.8, 8.56, 9.24], [3.12, 1.98, 6.68], [5.33, 3.77, 10.54], [0.82, 9.38, 3.89], [7.75, 2.65, 0.31], [9.34, 9.57, 8.86], [3.84, 9.13, 10.63], [10.17, 2.66, 4.38], [9.27, 10.45, 5.42], [8.18, 8.63, 0.61], [7.09, 9.65, 6.49], [1.45, 0.53, 0.55], [1.72, 7.22, 5.24], [5.44, 0.63, 5.76], [1.16, 4.09, 9.34], [6.78, 0.27, 0.97], [0.76, 4.0, 6.63], [4.77, 9.92, 7.83], [4.07, 5.63, 2.43], [4.78, 6.6, 10.1], [0.38, 9.01, 0.5], [9.31, 0.45, 0.14], [9.86, 6.6, 10.09], [7.0, 9.57, 3.46], [2.12, 6.73, 0.05], [5.71, 3.03, 7.57], [2.44, 7.97, 2.34], [8.51, 4.55, 5.41], [4.48, 7.73, 5.06], [7.34, 1.47, 3.27], [5.94, 4.56, 5.04], [4.1, 10.17, 3.77], [6.97, 6.59, 3.95], [3.7, 4.8, 8.14], [1.71, 9.95, 8.78], [0.02, 1.73, 9.29], [0.1, 1.43, 6.63], [0.0, 8.73, 6.43], [9.9, 0.35, 2.83], [5.75, 3.37, 2.26], [5.96, 6.21, 7.28], [8.55, 6.94, 7.7], [7.54, 0.86, 8.71], [7.46, 6.28, 1.17], [8.72, 7.74, 5.29], [2.82, 3.36, 0.96], [0.98, 6.62, 7.94], [10.63, 5.67, 4.36], [2.6, 1.89, 9.42]], "Sn": [[2.84, 8.65, 4.16], [1.73, 8.54, 7.31], [0.16, 7.11, 0.94], [1.59, 5.13, 5.22], [3.43, 0.87, 5.0], [5.75, 1.02, 7.78], [0.03, 0.67, 4.64], [5.71, 2.0, 0.59], [10.51, 4.13, 2.93], [7.5, 6.16, 5.92], [7.91, 6.99, 10.08], [3.63, 3.67, 2.69], [1.23, 2.67, 0.07], [7.51, 7.86, 2.46], [0.11, 10.47, 9.87], [10.53, 7.74, 4.47], [3.86, 7.21, 1.12], [4.83, 8.37, 9.08], [8.78, 1.62, 1.77], [2.31, 5.74, 9.14], [8.88, 8.9, 7.0], [5.6, 4.68, 8.81], [3.28, 0.26, 10.42], [1.48, 2.42, 7.8], [9.53, 3.05, 6.28], [7.15, 3.35, 4.08], [7.43, 0.17, 4.86], [7.73, 10.2, 10.18]], "Zn": [[0.65, 10.14, 2.05], [7.01, 4.48, 0.94], [5.12, 6.13, 3.94], [8.76, 2.39, 9.36], [4.18, 6.41, 6.56], [4.5, 3.48, 6.04], [5.19, 9.26, 5.99], [10.02, 5.57, 8.37], [5.39, 10.13, 2.25]]}}, "density": {"method": "The volume that VASP's r²SCAN+rVV10 gave after the learned potential's quench.", "known_error": "It was 4% from the measured density (root mean square) in 45 oxide glasses and dense films.", "g_per_cm3": 6.57}, "thermal_conductivity": {"method": "Calculated by the harmonic theory of Allen and Feldman, in r²SCAN+rVV10 without spin, by our plane-wave PAW DFT code. That relaxed the cell's atoms again at its volume, to 0.003 eV/Å, and found its force constants by perturbation theory, at 500 eV and Γ. They were interpolated to 4×4×4 wavevectors, with the long-ranged forces of the Born charges. A mode's diffusivity sums its couplings to the others by the heat flux, and we gave that sum's delta function a Gaussian's standard deviation of 1 meV, which is four spacings of the lower half of the modes. The modes have Bose–Einstein statistics, and the structure is frozen at every temperature. Anharmonicity, the long free paths of sound waves, any electrons' heat and a film's interfaces are left out.", "known_error": "It usually reads low, and it failed its check on films. For about 55 bulk oxide glasses at room temperature, it gave a median 0.8 of the measured value, and 0.65 to 1.1 for eight in ten. About a quarter of those were measured as diffusivities, which we multiplied by our own heat capacities. For 19 oxide and nitride films the median was 0.8 too, but that range was 0.5 to 1.6, and it predicted the changes between one laboratory's films no better than assuming none. In–Zn and In–Ga–Zn oxides read 0.45 to 0.75, and no oxide of Hf or Zr could be checked. Other temperatures are nearly unchecked, and the cold values can be much lower still, as Si₃N₄'s was at 100 K.", "at_300_k_w_per_m_k": 0.87, "along_x_y_and_z_at_300_k_w_per_m_k": [0.881, 0.852, 0.878], "by_temperature_w_per_m_k": {"100 K": 0.484, "150 K": 0.641, "200 K": 0.747, "250 K": 0.82, "300 K": 0.87, "400 K": 0.932, "500 K": 0.965, "600 K": 0.985}}, "dielectric_response": {"method": "Perturbation theory in r²SCAN+rVV10 by our DFT code, on a shifted 2×2×2 mesh, with the ions' part from the harmonic modes at Γ. One soft mode can dominate that part in a cell.", "known_error": "These weren't themselves checked against measurements. In 356 oxide cells both constants were a median 2% above those of a method in VASP, whose static constant erred by about 25% against measured oxides. That one was 1.6 to 1.8 times too high for five of nine films with much La or Zr, and only 0.4 to 0.6 of the four highest measured constants, those of Nb₂O₅, SrTa₂O₆, LaLuO₃ and a bismuth borate.", "electronic_dielectric_constant": 4.43, "static_dielectric_constant": 17.5, "mean_born_charges_e": {"O": -2.1, "Sn": 4.14, "Zn": 2.28}}, "notes_on_the_results": {"remarks": ["1 of the 6 melts showed Bragg peaks at first, and ended amorphous only when cooled again, faster."]}, "run_times": ["r²SCAN+rVV10 relaxation, perturbation theory with a field and Allen–Feldman sums in our DFT code (102 atoms): 716 s on 16 vCPUs (AMD EPYC)."]}